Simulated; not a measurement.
{"material": "amorphous Ta₀.₈Sc₀.₂O₁.₆₇N₀.₄₂ on Si", "family": "amorphous insulators on silicon, germanium and other cubic channels", "design": {"channel": "Si", "host": "Ta", "guest": "Sc", "share": 0.2, "nitrogen": 0.2}, "what": "one periodic stack of amorphous Ta₀.₈Sc₀.₂O₁.₆₇N₀.₄₂ and Si(001), with two interfaces", "formula": "Sc7Ta29N18O72Si88", "method": "A stack is periodic, with two abrupt interfaces on Si(001), and has no native oxide, interlayer, hydrogen or fixed charge. The insulator has just enough extra anions to take the electrons of the faces' cut bonds. The insulator was melted and quenched between the faces by the learned potential PET-MAD, with every mass set to 25 u, under restraints that keep the channel whole, its back bonds free of anions, the anions apart and the film unpolarised. Then r²SCAN relaxed it for up to about eight steps at one k-point, with the channel's inner planes held, and lined up the two sides by the potentials at their atoms. The insulator's edges are medians over 6 cells of the glass alone, which PET-MAD quenched and r²SCAN relaxed. They are from PBE0 with 1/ε∞ of exact exchange, in one snapshot of PET-MAD's zero-point and 300 K vibrations. The channel's edges are HSE06's at r²SCAN's lattice, with the valence edge raised as spin–orbit coupling raises r²SCAN's. The code is our DFT code, but for the channel's lattice and spin–orbit shift and the glass's ε∞, which are VASP's.", "check_against_measurements": {"summary": "This method failed its check, against internal photoemission from one group on 12 channels and photoemission from seven groups on silicon. Between channels, a change in the insulator's conduction edge over the channel's valence edge was 0.68 eV off (root mean square), where 0.5 was allowed and predicting no change gives 0.70. A change of insulator was 0.69 eV off for electrons, against 0.64, and 0.87 for holes, against 0.92. Without silica, both were about twice as far off as predicting no change. Against internal photoemission, the conduction edges of insulators other than silica lay 0.5 eV too low on silicon, on average, and 0.5 eV too high on germanium. Barriers for holes were 0.7 eV too high on average, and Al₂O₃'s and HfO₂'s on silicon 0.9 to 2.3 eV too high. Nine of the alloy channels weren't compared, SiGe among them. The channel's gap, which the barrier for electrons subtracts, is unchecked, as are the density, the permittivity and the bonds.", "properties": {}}, "caveats": ["The potential feels no long-range field, and it sets where the ions near the interface end up, and so the interface's dipole. Melting eight pairs again in r²SCAN moved their mean barriers by up to 0.7 eV, and the standard errors leave that out.", "A stack has a gap if r²SCAN gives it over 0.3 eV at its one k-point. The others are averaged in, and the mean is unsound if they are the majority.", "By our own rule, a cell is partly crystallised if its cations' strongest Bragg peak is over half a perfect crystal's. Glassy ones have 0.15 to 0.4 of it, and some lie between.", "The hybrid's gaps of these glasses can miss those of real films by about 2 eV either way. Silica's is 9.9 eV against a measured 8.9 (Afanas'ev and Stesmans, 2000)."], "against_photoemission": "This very pair wasn't compared. In the check's Ta₂O₅ on Si, the barrier for holes is 0.53 eV above one group's measured value. Nitrogen moves the valence edge, and this design may miss by another amount.", "this_stack": {"electron_barrier_ev": 0.231, "hole_barrier_ev": 2.884, "r2scan_gap_at_one_k_point_ev": 0.556}, "mean_of_all_stacks": {"electron_barrier_ev": 0.423, "hole_barrier_ev": 2.696, "percent_with_a_gap": 90.0}, "partly_crystallised": false, "strongest_bragg_peak_of_the_cations": 0.299, "mean_atom_of_the_channel_faces": {"bonds_to_insulator_anions": 2.0, "bonds_to_insulator_cations": 0.062, "bonds_along_the_face": 0.0, "share_with_under_four_bonds": 0.0}, "largest_force_left_ev_angstrom": 0.108, "quench_ps": 13.8, "structure_from_learned_potential": {"lattice_angstrom": [[10.88, 0.0, 0.0], [0.0, 10.88, 0.0], [0.0, 0.0, 31.561]], "sites_fractional": [["Si", 0.9681, 0.9664, 0.4319], ["Si", 0.2633, 0.2589, 0.429], ["Si", 0.0104, 0.517, 0.4278], ["Si", 0.2163, 0.7225, 0.437], ["Si", 0.5213, 0.0294, 0.4274], ["Si", 0.7244, 0.2263, 0.4314], ["Si", 0.4576, 0.4757, 0.4319], ["Si", 0.7588, 0.7625, 0.4307], ["Si", 0.1213, 0.3713, 0.3877], ["Si", 0.3772, 0.1294, 0.3846], ["Si", 0.1221, 0.8695, 0.3908], ["Si", 0.3627, 0.6262, 0.3899], ["Si", 0.6195, 0.3783, 0.3915], ["Si", 0.8704, 0.1197, 0.3896], ["Si", 0.6254, 0.8782, 0.3874], ["Si", 0.8709, 0.6278, 0.3864], ["Si", 0.9963, 0.2461, 0.3458], ["Si", 0.2478, 0.9971, 0.3463], ["Si", 0.9997, 0.7508, 0.3445], ["Si", 0.2463, 0.4985, 0.3447], ["Si", 0.5032, 0.2543, 0.3439], ["Si", 0.7495, 0.999, 0.3439], ["Si", 0.4964, 0.7487, 0.3467], ["Si", 0.7464, 0.4981, 0.3459], ["Si", 0.125, 0.125, 0.3016], ["Si", 0.375, 0.375, 0.3016], ["Si", 0.125, 0.625, 0.3016], ["Si", 0.375, 0.875, 0.3016], ["Si", 0.625, 0.125, 0.3016], ["Si", 0.875, 0.375, 0.3016], ["Si", 0.625, 0.625, 0.3016], ["Si", 0.875, 0.875, 0.3016], ["Si", 0.0, 0.0, 0.2585], ["Si", 0.25, 0.25, 0.2585], ["Si", 0.0, 0.5, 0.2585], ["Si", 0.25, 0.75, 0.2585], ["Si", 0.5, 0.0, 0.2585], ["Si", 0.75, 0.25, 0.2585], ["Si", 0.5, 0.5, 0.2585], ["Si", 0.75, 0.75, 0.2585], ["Si", 0.125, 0.375, 0.2154], ["Si", 0.375, 0.125, 0.2154], ["Si", 0.125, 0.875, 0.2154], ["Si", 0.375, 0.625, 0.2154], ["Si", 0.625, 0.375, 0.2154], ["Si", 0.875, 0.125, 0.2154], ["Si", 0.625, 0.875, 0.2154], ["Si", 0.875, 0.625, 0.2154], ["Si", 0.0, 0.25, 0.1724], ["Si", 0.25, 0.0, 0.1724], ["Si", 0.0, 0.75, 0.1724], ["Si", 0.25, 0.5, 0.1724], ["Si", 0.5, 0.25, 0.1724], ["Si", 0.75, 0.0, 0.1724], ["Si", 0.5, 0.75, 0.1724], ["Si", 0.75, 0.5, 0.1724], ["Si", 0.125, 0.125, 0.1293], ["Si", 0.375, 0.375, 0.1293], ["Si", 0.125, 0.625, 0.1293], ["Si", 0.375, 0.875, 0.1293], ["Si", 0.625, 0.125, 0.1293], ["Si", 0.875, 0.375, 0.1293], ["Si", 0.625, 0.625, 0.1293], ["Si", 0.875, 0.875, 0.1293], ["Si", 0.9995, 0.0005, 0.0875], ["Si", 0.2537, 0.2464, 0.0878], ["Si", 0.9996, 0.5017, 0.0859], ["Si", 0.2526, 0.7497, 0.0846], ["Si", 0.5015, 0.9987, 0.0851], ["Si", 0.7492, 0.252, 0.0849], ["Si", 0.5032, 0.5006, 0.0849], ["Si", 0.751, 0.7495, 0.0858], ["Si", 0.1282, 0.3718, 0.0466], ["Si", 0.3771, 0.1253, 0.043], ["Si", 0.1266, 0.8808, 0.0445], ["Si", 0.3819, 0.6283, 0.0402], ["Si", 0.6324, 0.3807, 0.0398], ["Si", 0.874, 0.122, 0.044], ["Si", 0.63, 0.8774, 0.0419], ["Si", 0.8812, 0.6303, 0.042], ["Si", 0.02, 0.2301, 0.0047], ["Si", 0.2272, 0.0252, 0.0008], ["Si", 0.988, 0.7785, 0.0], ["Si", 0.2759, 0.4695, 0.0049], ["Si", 0.4842, 0.2689, 0.0004], ["Si", 0.7755, 0.9802, 0.9979], ["Si", 0.5313, 0.7349, 0.997], ["Si", 0.7436, 0.5275, 0.9965], ["O", 0.7136, 0.4786, 0.5154], ["O", 0.8287, 0.457, 0.8607], ["O", 0.4919, 0.5461, 0.6721], ["O", 0.0188, 0.0425, 0.5633], ["N", 0.8903, 0.9893, 0.8657], ["Ta", 0.6372, 0.8783, 0.5591], ["O", 0.7759, 0.2584, 0.557], ["O", 0.9165, 0.5203, 0.5601], ["O", 0.5198, 0.2127, 0.7125], ["O", 0.1807, 0.8589, 0.791], ["O", 0.2417, 0.2552, 0.7856], ["Sc", 0.4591, 0.0386, 0.7403], ["N", 0.2607, 0.7782, 0.4838], ["O", 0.6792, 0.4794, 0.7921], ["Ta", 0.6093, 0.5197, 0.6283], ["O", 0.5682, 0.8962, 0.6141], ["Ta", 0.3745, 0.8787, 0.5089], ["Ta", 0.235, 0.7405, 0.8342], ["Ta", 0.6005, 0.6068, 0.5158], ["O", 0.2097, 0.5059, 0.9604], ["Ta", 0.0998, 0.3967, 0.6725], ["O", 0.263, 0.3627, 0.6583], ["O", 0.5061, 0.3449, 0.8442], ["O", 0.4994, 0.7858, 0.9477], ["N", 0.0009, 0.4163, 0.7978], ["O", 0.0596, 0.5605, 0.6813], ["O", 0.0115, 0.0126, 0.4803], ["O", 0.7817, 0.2625, 0.4793], ["Ta", 0.3014, 0.0135, 0.8986], ["O", 0.0092, 0.2882, 0.5273], ["O", 0.0398, 0.7393, 0.8608], ["O", 0.2975, 0.0104, 0.5426], ["O", 0.1407, 0.5975, 0.8078], ["Ta", 0.7967, 0.0541, 0.8071], ["O", 0.1227, 0.1307, 0.989], ["O", 0.96, 0.7791, 0.54], ["Ta", 0.6238, 0.6971, 0.916], ["O", 0.4385, 0.115, 0.8053], ["O", 0.3203, 0.7582, 0.7157], ["Sc", 0.4259, 0.6198, 0.7272], ["O", 0.6845, 0.6944, 0.4679], ["O", 0.3619, 0.3652, 0.4435], ["O", 0.7621, 0.6022, 0.6265], ["Ta", 0.9283, 0.9463, 0.5295], ["O", 0.5362, 0.0266, 0.5406], ["N", 0.6445, 0.6366, 0.9766], ["O", 0.5698, 0.5572, 0.889], ["O", 0.1456, 0.9871, 0.8711], ["O", 0.7777, 0.8752, 0.8062], ["O", 0.8806, 0.8774, 0.9867], ["Ta", 0.1349, 0.6146, 0.9231], ["Ta", 0.6664, 0.1559, 0.5178], ["Ta", 0.9775, 0.5499, 0.8349], ["Ta", 0.3591, 0.2488, 0.8305], ["O", 0.3718, 0.6647, 0.81], ["Ta", 0.203, 0.87, 0.7322], ["N", 0.7575, 0.2406, 0.8062], ["O", 0.5884, 0.6829, 0.75], ["O", 0.7989, 0.816, 0.6825], ["Sc", 0.8059, 0.2698, 0.6203], ["O", 0.6576, 0.0541, 0.8503], ["N", 0.5079, 0.7782, 0.531], ["Sc", 0.9206, 0.2763, 0.7633], ["N", 0.6333, 0.3507, 0.6386], ["O", 0.8436, 0.6046, 0.7232], ["O", 0.7499, 0.0658, 0.7481], ["Sc", 0.1352, 0.1553, 0.5241], ["N", 0.2759, 0.6583, 0.8875], ["O", 0.9571, 0.2904, 0.9631], ["O", 0.8653, 0.8618, 0.4488], ["Sc", 0.408, 0.5441, 0.8573], ["Ta", 0.7371, 0.6235, 0.7683], ["Ta", 0.4015, 0.1498, 0.5647], ["O", 0.2831, 0.1876, 0.8789], ["O", 0.9802, 0.7209, 0.6255], ["Ta", 0.1811, 0.4238, 0.78], ["O", 0.4789, 0.0436, 0.8935], ["O", 0.792, 0.8676, 0.5988], ["N", 0.6189, 0.1267, 0.4553], ["O", 0.0834, 0.3335, 0.7278], ["N", 0.7193, 0.0355, 0.9518], ["Ta", 0.6896, 0.3574, 0.8396], ["O", 0.4376, 0.9572, 0.4615], ["N", 0.8539, 0.6635, 0.8144], ["O", 0.2892, 0.4972, 0.7426], ["O", 0.7919, 0.7428, 0.9012], ["O", 0.8027, 0.2898, 0.714], ["N", 0.9687, 0.1146, 0.7976], ["O", 0.5831, 0.8005, 0.8655], ["O", 0.3506, 0.8864, 0.855], ["Ta", 0.6914, 0.1644, 0.7029], ["O", 0.4871, 0.5363, 0.4778], ["Ta", 0.9481, 0.7108, 0.6847], ["O", 0.2863, 0.0178, 0.7225], ["Ta", 0.8737, 0.677, 0.5811], ["O", 0.9765, 0.3314, 0.6388], ["N", 0.0604, 0.7265, 0.957], ["Ta", 0.0206, 0.0978, 0.8554], ["O", 0.9366, 0.4624, 0.4685], ["O", 0.8064, 0.4747, 0.9529], ["N", 0.7309, 0.2737, 0.8978], ["O", 0.2068, 0.1847, 0.4678], ["O", 0.2663, 0.2445, 0.5566], ["Sc", 0.4419, 0.3032, 0.6614], ["Ta", 0.6321, 0.1292, 0.9156], ["O", 0.1125, 0.6149, 0.4448], ["Ta", 0.8755, 0.8104, 0.855], ["N", 0.2805, 0.9774, 0.9538], ["Ta", 0.5206, 0.9384, 0.8382], ["O", 0.9925, 0.2478, 0.8823], ["O", 0.5453, 0.5478, 0.5742], ["O", 0.5151, 0.908, 0.7814], ["O", 0.7239, 0.714, 0.5489], ["N", 0.0493, 0.8274, 0.7082], ["O", 0.5262, 0.2486, 0.5378], ["O", 0.4278, 0.1637, 0.6222], ["N", 0.7631, 0.1013, 0.6505], ["O", 0.0208, 0.5019, 0.8951], ["Ta", 0.8811, 0.3598, 0.9142], ["O", 0.5904, 0.9869, 0.6951], ["Ta", 0.8769, 0.3896, 0.5188], ["Ta", 0.7057, 0.931, 0.652], ["O", 0.3798, 0.3719, 0.9889], ["O", 0.53, 0.216, 0.9548], ["O", 0.2858, 0.423, 0.833], ["N", 0.7582, 0.9982, 0.5279]]}, "structure_after_r2scan": {"lattice_angstrom": [[10.88, 0.0, 0.0], [0.0, 10.88, 0.0], [0.0, 0.0, 31.561]], "sites_fractional": [["Si", 0.9686, 0.9657, 0.4355], ["Si", 0.2635, 0.259, 0.429], ["Si", 0.015, 0.5197, 0.4264], ["Si", 0.2192, 0.723, 0.4358], ["Si", 0.5222, 0.0285, 0.4266], ["Si", 0.7252, 0.226, 0.429], ["Si", 0.4591, 0.4723, 0.4317], ["Si", 0.7602, 0.7617, 0.4294], ["Si", 0.1232, 0.3716, 0.3876], ["Si", 0.3766, 0.1289, 0.3849], ["Si", 0.1221, 0.8725, 0.3922], ["Si", 0.3651, 0.6243, 0.3901], ["Si", 0.6199, 0.3784, 0.3908], ["Si", 0.8745, 0.1188, 0.3905], ["Si", 0.6249, 0.8765, 0.3874], ["Si", 0.8721, 0.6272, 0.3859], ["Si", 0.9974, 0.2464, 0.3457], ["Si", 0.2474, 0.9969, 0.3462], ["Si", 0.0008, 0.7528, 0.3447], ["Si", 0.2475, 0.4987, 0.3444], ["Si", 0.5024, 0.2534, 0.3437], ["Si", 0.7506, 0.999, 0.3443], ["Si", 0.4963, 0.7476, 0.3463], ["Si", 0.7471, 0.4983, 0.3453], ["Si", 0.125, 0.125, 0.3016], ["Si", 0.375, 0.375, 0.3016], ["Si", 0.125, 0.625, 0.3016], ["Si", 0.375, 0.875, 0.3016], ["Si", 0.625, 0.125, 0.3016], ["Si", 0.875, 0.375, 0.3016], ["Si", 0.625, 0.625, 0.3016], ["Si", 0.875, 0.875, 0.3016], ["Si", 0.0, 0.0, 0.2585], ["Si", 0.25, 0.25, 0.2585], ["Si", 0.0, 0.5, 0.2585], ["Si", 0.25, 0.75, 0.2585], ["Si", 0.5, 0.0, 0.2585], ["Si", 0.75, 0.25, 0.2585], ["Si", 0.5, 0.5, 0.2585], ["Si", 0.75, 0.75, 0.2585], ["Si", 0.125, 0.375, 0.2154], ["Si", 0.375, 0.125, 0.2154], ["Si", 0.125, 0.875, 0.2154], ["Si", 0.375, 0.625, 0.2154], ["Si", 0.625, 0.375, 0.2154], ["Si", 0.875, 0.125, 0.2154], ["Si", 0.625, 0.875, 0.2154], ["Si", 0.875, 0.625, 0.2154], ["Si", 0.0, 0.25, 0.1724], ["Si", 0.25, 0.0, 0.1724], ["Si", 0.0, 0.75, 0.1724], ["Si", 0.25, 0.5, 0.1724], ["Si", 0.5, 0.25, 0.1724], ["Si", 0.75, 0.0, 0.1724], ["Si", 0.5, 0.75, 0.1724], ["Si", 0.75, 0.5, 0.1724], ["Si", 0.125, 0.125, 0.1293], ["Si", 0.375, 0.375, 0.1293], ["Si", 0.125, 0.625, 0.1293], ["Si", 0.375, 0.875, 0.1293], ["Si", 0.625, 0.125, 0.1293], ["Si", 0.875, 0.375, 0.1293], ["Si", 0.625, 0.625, 0.1293], ["Si", 0.875, 0.875, 0.1293], ["Si", 0.0, 0.9994, 0.0875], ["Si", 0.2537, 0.2466, 0.0879], ["Si", 0.9999, 0.5012, 0.0859], ["Si", 0.2522, 0.7497, 0.0846], ["Si", 0.5013, 0.9989, 0.0852], ["Si", 0.7494, 0.2511, 0.0848], ["Si", 0.5027, 0.5005, 0.0845], ["Si", 0.7508, 0.7487, 0.0856], ["Si", 0.127, 0.3702, 0.0464], ["Si", 0.3768, 0.1256, 0.0428], ["Si", 0.127, 0.8803, 0.0437], ["Si", 0.3788, 0.627, 0.0394], ["Si", 0.6311, 0.3789, 0.0392], ["Si", 0.8726, 0.1194, 0.0438], ["Si", 0.6277, 0.8759, 0.0415], ["Si", 0.8808, 0.6286, 0.0413], ["Si", 0.0215, 0.2249, 0.0057], ["Si", 0.2288, 0.0254, 0.0008], ["Si", 0.9858, 0.7793, 0.0004], ["Si", 0.2728, 0.4678, 0.0044], ["Si", 0.481, 0.2697, 0.0001], ["Si", 0.7729, 0.9779, 0.9978], ["Si", 0.5299, 0.7325, 0.9971], ["Si", 0.7424, 0.5249, 0.9966], ["O", 0.7208, 0.4825, 0.5164], ["O", 0.8301, 0.4442, 0.8595], ["O", 0.4989, 0.5133, 0.6723], ["O", 0.0176, 0.0508, 0.5672], ["N", 0.9021, 0.9799, 0.8668], ["Ta", 0.6431, 0.879, 0.5587], ["O", 0.775, 0.2502, 0.554], ["O", 0.9247, 0.5081, 0.5595], ["O", 0.5409, 0.204, 0.7115], ["O", 0.1951, 0.8376, 0.7895], ["O", 0.2599, 0.242, 0.7827], ["Sc", 0.4741, 0.03, 0.7381], ["N", 0.268, 0.7794, 0.4826], ["O", 0.6841, 0.4618, 0.7903], ["Ta", 0.6203, 0.515, 0.6268], ["O", 0.5907, 0.8809, 0.6168], ["Ta", 0.3771, 0.8792, 0.5093], ["Ta", 0.2516, 0.7202, 0.8334], ["Ta", 0.6051, 0.6086, 0.5149], ["O", 0.2034, 0.5048, 0.96], ["Ta", 0.1128, 0.3793, 0.6731], ["O", 0.2765, 0.3495, 0.6603], ["O", 0.5061, 0.3268, 0.8456], ["O", 0.4999, 0.7824, 0.9471], ["N", 0.0066, 0.4047, 0.7979], ["O", 0.0711, 0.5439, 0.6798], ["O", 0.007, 0.0052, 0.4853], ["O", 0.7807, 0.2647, 0.4769], ["Ta", 0.2999, 0.9898, 0.8981], ["O", 0.0087, 0.284, 0.5262], ["O", 0.0376, 0.7162, 0.8627], ["O", 0.2986, 0.0115, 0.5427], ["O", 0.1472, 0.5814, 0.8089], ["Ta", 0.8172, 0.0472, 0.8108], ["O", 0.1233, 0.1281, 0.9869], ["O", 0.9702, 0.7741, 0.5405], ["Ta", 0.625, 0.6924, 0.9163], ["O", 0.4488, 0.1039, 0.8016], ["O", 0.3365, 0.7365, 0.7151], ["Sc", 0.4367, 0.5953, 0.7268], ["O", 0.6887, 0.6944, 0.4681], ["O", 0.3631, 0.3637, 0.4447], ["O", 0.7714, 0.6011, 0.6258], ["Ta", 0.925, 0.9445, 0.5379], ["O", 0.5411, 0.0272, 0.5455], ["N", 0.643, 0.6344, 0.977], ["O", 0.5707, 0.5519, 0.889], ["O", 0.143, 0.9472, 0.8766], ["O", 0.7911, 0.8706, 0.8063], ["O", 0.8788, 0.8768, 0.9853], ["Ta", 0.1276, 0.6132, 0.9226], ["Ta", 0.6654, 0.1528, 0.5157], ["Ta", 0.9786, 0.5384, 0.8354], ["Ta", 0.3599, 0.2256, 0.8307], ["O", 0.3863, 0.6363, 0.8129], ["Ta", 0.2212, 0.8502, 0.7312], ["N", 0.7649, 0.2269, 0.8074], ["O", 0.5989, 0.6661, 0.7474], ["O", 0.822, 0.8099, 0.6795], ["Sc", 0.8208, 0.2612, 0.6167], ["O", 0.6664, 0.0444, 0.8519], ["N", 0.5154, 0.7795, 0.5308], ["Sc", 0.9301, 0.2616, 0.7636], ["N", 0.6523, 0.3475, 0.633], ["O", 0.8562, 0.5947, 0.7225], ["O", 0.7961, 0.0661, 0.748], ["Sc", 0.1337, 0.1505, 0.5235], ["N", 0.277, 0.646, 0.8879], ["O", 0.9513, 0.2874, 0.9654], ["O", 0.8653, 0.859, 0.4476], ["Sc", 0.4079, 0.5181, 0.8623], ["Ta", 0.7457, 0.606, 0.767], ["Ta", 0.4002, 0.1547, 0.5633], ["O", 0.2468, 0.1522, 0.87], ["O", 0.9914, 0.7082, 0.6233], ["Ta", 0.1866, 0.408, 0.7812], ["O", 0.4674, 0.0596, 0.886], ["O", 0.8152, 0.8894, 0.5946], ["N", 0.6219, 0.1264, 0.4531], ["O", 0.093, 0.3187, 0.7292], ["N", 0.7113, 0.031, 0.9516], ["Ta", 0.6916, 0.3444, 0.8395], ["O", 0.4428, 0.9615, 0.4636], ["N", 0.8535, 0.6516, 0.8148], ["O", 0.2943, 0.4837, 0.7443], ["O", 0.7946, 0.7363, 0.9023], ["O", 0.8126, 0.2932, 0.7149], ["N", 0.9904, 0.1103, 0.8028], ["O", 0.5914, 0.8013, 0.8663], ["O", 0.3619, 0.8702, 0.8538], ["Ta", 0.7146, 0.157, 0.7048], ["O", 0.4937, 0.5339, 0.4776], ["Ta", 0.9631, 0.6938, 0.6824], ["O", 0.3046, 0.9975, 0.7204], ["Ta", 0.8856, 0.6648, 0.5782], ["O", 0.9929, 0.3118, 0.6389], ["N", 0.0596, 0.7269, 0.9569], ["Ta", 0.0409, 0.0876, 0.8599], ["O", 0.9406, 0.4614, 0.467], ["O", 0.8035, 0.472, 0.9521], ["N", 0.7298, 0.2679, 0.8983], ["O", 0.2043, 0.1827, 0.4672], ["O", 0.2622, 0.2458, 0.5562], ["Sc", 0.4611, 0.3038, 0.6618], ["Ta", 0.6266, 0.1269, 0.9154], ["O", 0.1149, 0.6167, 0.4454], ["Ta", 0.879, 0.8012, 0.856], ["N", 0.2908, 0.9751, 0.9548], ["Ta", 0.5284, 0.9356, 0.8368], ["O", 0.9908, 0.2324, 0.8863], ["O", 0.5519, 0.5486, 0.5741], ["O", 0.5299, 0.8995, 0.7804], ["O", 0.7315, 0.7158, 0.5509], ["N", 0.0698, 0.8064, 0.7059], ["O", 0.52, 0.2458, 0.532], ["O", 0.4371, 0.1712, 0.62], ["N", 0.7814, 0.1008, 0.6509], ["O", 0.0173, 0.4902, 0.8963], ["Ta", 0.8813, 0.3535, 0.9157], ["O", 0.6206, 0.9801, 0.6975], ["Ta", 0.8778, 0.3838, 0.5151], ["Ta", 0.7285, 0.9273, 0.6514], ["O", 0.3772, 0.3722, 0.9868], ["O", 0.525, 0.2152, 0.954], ["O", 0.2833, 0.3976, 0.8361], ["N", 0.7561, 0.9942, 0.5242]]}, "definitions": "The barrier for holes is the channel's valence edge less the insulator's, and that for electrons is the insulator's conduction edge less the channel's. By our own rule, the glass's valence edge passes over one filled level for every 20 anions, which in oxides usually puts it 0.2 to 0.7 eV under the highest, and with nitrogen can put it further. Its conduction edge passes over up to as many empty levels that are spread over fewer than ten atoms.", "run_times": ["r²SCAN and HSE06 on the channel's crystal in our DFT code (8 atoms): 26 s on 16 vCPUs (Intel Xeon).", "melt, quench and vibrations of the glass with PET-MAD, 6 runs (96 atoms): 1,120 to 2,317 s each on 4 vCPUs (AMD EPYC, Intel Xeon).", "r²SCAN relaxation of the glass in our DFT code, 6 runs (96 atoms): 196 to 384 s each on 16 vCPUs (AMD EPYC, Intel Xeon).", "levels of the glass in our DFT code, once with HSE06 and twice with dielectric-dependent PBE0, 6 runs (96 atoms): 262 to 320 s each on 16 vCPUs (AMD EPYC, Intel Xeon).", "melt and quench of the insulator on the channel with PET-MAD, 10 runs (214 atoms): 662 to 1,153 s each on 16 vCPUs (AMD EPYC, Intel Xeon).", "r²SCAN relaxation of the stack in our DFT code, 10 runs (214 atoms): 136 to 565 s each on 16 vCPUs (AMD EPYC, Intel Xeon)."]}